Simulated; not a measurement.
{"formula": "Sr(HSeO3)2", "space_group": "P-1", "property": "electric field gradients and quadrupole couplings", "method": {"name": "r²SCAN+rVV10", "program": "dft", "known_error": "In our tests on 74 crystals, 83 quadrupole couplings of various elements lay typically 10% from the measured ones, and within 25% four times in five, though small ones can be far off."}, "notes": ["The gradients are for atoms at rest. Vzz is the tensor's principal value of largest size. A coupling is the size of eQVzz/h, for the isotope's tabulated quadrupole moment Q (Stone, IAEA, INDC(NDS)-0833, 2021). A site's number counts its element's sites in the structure's order.", "Our tests had no ²H. Where water or a CH₃, NH₃ or NH₄ group turns, a measured coupling is an average, and can be far smaller.", "The remaining notes are on the crystal's structure and ground state.", "The gap in r²SCAN+rVV10 is typically 20 to 30% too narrow, by our tests."], "caution": "Some of these results are doubtful; see the notes after them.", "structure": {"cell": {"a": 5.866, "b": 7.249, "c": 7.609, "alpha": 96.45, "beta": 104.37, "gamma": 106.39}, "sites": [["Sr", "2i", 0.166, 0.2817, 0.4469], ["H", "2i", 0.2461, 0.0359, 0.9465], ["H", "2i", 0.4385, 0.0454, 0.6909], ["Se", "2i", 0.1494, 0.7583, 0.2256], ["Se", "2i", 0.4272, 0.7013, 0.8617], ["O", "2i", 0.0516, 0.5579, 0.311], ["O", "2i", 0.0624, 0.9169, 0.3476], ["O", "2i", 0.2591, 0.1329, 0.0545], ["O", "2i", 0.2811, 0.8588, 0.7821], ["O", "2i", 0.4726, 0.5853, 0.6798], ["O", "2i", 0.4794, 0.8291, 0.3431]], "relaxed_in": "r²SCAN+rVV10", "starting_structure": "a calculated one from the Materials Project"}, "values": {"sites": {"Sr": {"Vzz_1e21_V_per_m2": -5.39, "asymmetry": 0.57, "isotope": "87Sr", "quadrupole_coupling_size_MHz": 39.7, "highest_NQR_line_MHz": 6.44}, "H1": {"Vzz_1e21_V_per_m2": 3.1, "asymmetry": 0.13, "isotope": "2H", "quadrupole_coupling_size_MHz": 0.214, "highest_NQR_line_MHz": 0.168}, "H2": {"Vzz_1e21_V_per_m2": 2.94, "asymmetry": 0.16, "isotope": "2H", "quadrupole_coupling_size_MHz": 0.203, "highest_NQR_line_MHz": 0.16}, "Se1": {"Vzz_1e21_V_per_m2": -37.3, "asymmetry": 0.38}, "Se2": {"Vzz_1e21_V_per_m2": -36.7, "asymmetry": 0.42}, "O1": {"Vzz_1e21_V_per_m2": 14.0, "asymmetry": 0.18, "Vzz_axis": "towards a neighbouring Se", "isotope": "17O", "quadrupole_coupling_size_MHz": 8.64, "highest_NQR_line_MHz": 2.58}, "O2": {"Vzz_1e21_V_per_m2": 13.7, "asymmetry": 0.23, "Vzz_axis": "towards a neighbouring Se", "isotope": "17O", "quadrupole_coupling_size_MHz": 8.49, "highest_NQR_line_MHz": 2.52}, "O3": {"Vzz_1e21_V_per_m2": -13.3, "asymmetry": 0.82, "Vzz_axis": "at 90° to the line to its nearest atom, an H", "isotope": "17O", "quadrupole_coupling_size_MHz": 8.22, "highest_NQR_line_MHz": 2.24}, "O4": {"Vzz_1e21_V_per_m2": 13.5, "asymmetry": 0.09, "Vzz_axis": "towards a neighbouring Se", "isotope": "17O", "quadrupole_coupling_size_MHz": 8.38, "highest_NQR_line_MHz": 2.51}, "O5": {"Vzz_1e21_V_per_m2": 14.7, "asymmetry": 0.08, "Vzz_axis": "towards a neighbouring Se", "isotope": "17O", "quadrupole_coupling_size_MHz": 9.1, "highest_NQR_line_MHz": 2.73}, "O6": {"Vzz_1e21_V_per_m2": -13.6, "asymmetry": 0.76, "Vzz_axis": "at 89° to the line to its nearest atom, an H", "isotope": "17O", "quadrupole_coupling_size_MHz": 8.45, "highest_NQR_line_MHz": 2.33}}}, "ground_state": {"method": "r²SCAN+rVV10", "program": "dft", "energy_above_hull_meV_per_atom": 0, "magnetic_order": "none"}, "notes_on_the_results": {"notes": ["By Löwdin's projections, O1's p orbital along the axis of Vzz holds 1.39 electrons, and the two across it 1.78 each on average; O2's p orbital along the axis of Vzz holds 1.39 electrons, and the two across it 1.78 each on average; O5's p orbital along the axis of Vzz holds 1.38 electrons, and the two across it 1.78 each on average. These counts move charge from anions to cations, so they compare only between sites with like neighbours, and to about 0.03 electron. In our tests such counts followed large changes of a gradient, but not always those of about 10%.", "Where the asymmetry is near 1, Vzz's sign and axis say little."]}, "run_times": {"this_property": ["r²SCAN+rVV10 single point with electric field gradients (22 atoms, 140 k-points): 14 s on 16 vCPUs (AMD EPYC).", "r²SCAN+rVV10 single point (22 atoms, 140 k-points): 19 s on 16 vCPUs (AMD EPYC).", "Together these used 8.8 vCPU-minutes."]}}